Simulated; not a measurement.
{"formula": "BiSc8S4", "space_group": "I4/m", "property": "orbital make-up of the electronic states", "method": {"name": "r²SCAN, with Löwdin's projections of the states", "program": "our DFT code", "known_error": "In our tests on 61 crystals, our DFT code and VASP agreed within 0.05 eV on a centre and 1 point on a share nine times in ten, but another choice of orbitals often changes a share by 10 to 60% of itself, and typically moves a centre by 0.1 eV, or by 0.3 for an early metal's d and 0.7 for a metal's p."}, "notes": ["Our DFT code projects the states on free atoms' orbitals, made orthogonal by Löwdin's method, and our own script averages over energy, so counts and shares are approximate.", "A shell's centre is the mean energy of the middle 80% of its filled states, over all its element's atoms, and its marks are the means around their 10% and 90% points. Its count includes its share of the bonds, so a formally empty shell has one too.", "Energies are from the Fermi level, and states are counted down to −17 eV. A shell may have gaps between its marks, so its centre is a mean and needn't be a level. Weight in a distant band can pull a mark far out, and the centre too.", "Densities of states are of both spins, and are converged to about 5%, except beside narrow peaks and in dips. Those at the Fermi level are averaged over about 0.1 eV, so beside a steep edge they take in its tail.", "The rest of the states lies in shells that aren't named, such as most elements' outer s, or in no orbital, as between the atoms. Most metals' empty p shells aren't projected on, so their neighbours' counts and shares take in part of that weight.", "The d shell of Sc is wide enough to take in part of the neighbours' states, so its weight in the filled states and at the Fermi level can be too high.", "These states are calculated without spin–orbit coupling, which would split Bi 6p."], "structure": {"cell": {"a": 12.081, "c": 3.717}, "sites": [["Bi", "2a", 0, 0, 0], ["Sc", "8h", 0.0493, 0.3497, 0], ["Sc", "8h", 0.3337, 0.3694, 0], ["S", "8h", 0.1535, 0.6907, 0]], "relaxed_in": "r²SCAN", "starting_structure": "a calculated one from the Alexandria database"}, "values": {"filled_shells": {"Bi 6s": {"electrons_per_atom": 1.7, "centre_eV": -11.49, "lower_mark_eV": -12.0, "upper_mark_eV": -9.7}, "Bi 6p": {"electrons_per_atom": 3.9, "centre_eV": -3.17, "lower_mark_eV": -4.7, "upper_mark_eV": -1.5}, "Sc 3d": {"electrons_per_atom": 2.0, "centre_eV": -2.09, "lower_mark_eV": -7.5, "upper_mark_eV": -0.3}, "S 3p": {"electrons_per_atom": 4.7, "centre_eV": -5.5, "lower_mark_eV": -6.6, "upper_mark_eV": -4.3}}, "states_at_the_fermi_level_per_eV_per_atom": 0.49, "mean_states_per_eV_per_atom_in_ranges_from_the_fermi_level": {"−1.5 to 0 eV": 0.65, "−0.3 to 0 eV": 0.44, "0 to 0.3 eV": 0.68, "0 to 1.5 eV": 0.95}, "shares_at_the_fermi_level_percent": {"Sc 3d": 83, "S 3p": 2, "Bi 6p": 2, "the rest": 13}, "states_at_the_fermi_level_per_eV_per_atom_of_its_element": {"Bi 6s": 0.014, "Bi 6p": 0.12, "Sc 3d": 0.66, "S 3p": 0.037}}, "ground_state": {"method": "r²SCAN", "program": "our DFT code", "energy_above_hull_meV_per_atom": 117, "magnetic_order": "none"}, "notes_on_the_results": {"notes": ["Within 1.5 eV of the Fermi level the density of states, per eV and atom and averaged over about 0.1 eV, is highest (1.33) at +1.30 eV. Within 1.5 eV of the Fermi level it is lowest (0.25) at −1.40 eV.", "The remaining notes are on the crystal's structure and ground state.", "The crystal's relaxation began in space group C2/m with 13 atoms in the primitive cell, and ended within 0.03 Å of the higher symmetry of space group I4/m."]}, "run_times": {"this_property": ["Our DFT code, r²SCAN single point with density of states (13 atoms, 10×10×10 k-mesh, 19×19×19 k-mesh for the density of states): 4.1 min on 16 vCPUs (AMD EPYC)."]}}